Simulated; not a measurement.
{"material": "amorphous SiO₂/largely crystalline HfO₂ with an oxide layer of 75% Be and 25% Ge", "family": "dipole layers between amorphous silica and largely crystalline hafnia", "design": {"dopant": "Be", "codopant": "Ge", "share": 25}, "added_cations_1e14_per_cm2": {"Be": 5.44, "Ge": 1.81}, "method": "Learned potentials made this structure. NEP89 quenched the two films, and PET-MAD relaxed them, and then, with every mass set to 25 u, melted the middle of the stack at 5000 K, held it at 3200 K for 4.5 ps, cooled it to 1400 K in 9 ps and then to 100 K, and relaxed it. r²SCAN at 500 eV (PAW, Γ point, dipole correction) then relaxed it for up to 12 steps, towards 0.12 eV/Å. Atoms tagged 0 stayed where the potentials put them, and those tagged 2 moved as one body. The undoped stacks' and crystalline oxides' values were calculated beforehand in the DFT code, with the same PAW files. A threshold shift is the vacuum step of a blank, which is the same stack with a layer of HfO₂, less this stack's.", "check_against_measurements": "This method missed its check: for six elements, differences between mean shifts were 0.32 V off, where 0.25 was allowed and predicting no change gives 0.44. That supports a large change's direction, and not its size. The other quantities are unchecked. No measured shift was compared for Be. No measured shift was compared for Ge.", "limits": "There is no silicon channel, gate metal or fixed charge, and the layer was put at the interface by hand. The potentials have no explicit long-range electrostatics. PET-MAD's energies favour large dipoles more than r²SCAN's do, so it probably exaggerates differences between layers. The slab's free faces can set its gap. The melt's height is fixed by an assumed volume for each oxide, which the added thickness mostly repeats.", "note": "This is one small glass. Its step scatters from glass to glass by 0.6 to 1.2 V, depending on the layer, so only the mean of many is a prediction. A state's shares are as the DFT code divides it among the atoms, and another division would give other shares.", "zero_of_the_shifts": "The blank only adds HfO₂ to HfO₂, which should shift nothing, yet its vacuum step lies 0.26 ± 0.05 V from that of the stack with no layer, for an unknown cause. So the zero of these shifts is unsure by about that much, and those from the blank were mostly more negative than the measured ones.", "threshold_shift_of_all_cells_V": {"mean": 0.095, "standard_error": 0.079, "cells": 124, "mean_from_the_stack_with_no_layer": 0.355}, "r2SCAN": {"vacuum_step_hafnia_less_silica_eV": -0.213, "slab_gap_eV": 3.831, "highest_filled_state_shares": {"O": 0.95, "Si": 0.0, "Hf": 0.04, "Be": 0.0, "Ge": 0.0}, "lowest_empty_state_shares": {"O": 0.61, "Si": 0.21, "Hf": 0.11, "Be": 0.03, "Ge": 0.04}, "threshold_shift_V": -1.063, "largest_force_left_eV_per_angstrom": 0.094, "dopants": {"Be": {"effective_coordination_number": 2.73, "oxygen_bond_angstrom": 1.52, "share_of_its_oxygens_on_Si": 0.43, "share_of_its_oxygens_on_Hf": 0.64}, "Ge": {"effective_coordination_number": 4.26, "oxygen_bond_angstrom": 1.787, "share_of_its_oxygens_on_Si": 0.33, "share_of_its_oxygens_on_Hf": 0.78}}, "Si_O_Si_bridges": 41, "oxygens_on_one_Si": 14, "O_O_bonds": 0}, "structure_from_the_learned_potentials": {"cell_angstrom": [10.5, 10.5, 28.0], "elements": "O O O O O O Si O Si Si Si O O O O O Si Si Si O O O O O O Si Si Si O O O Si O O O O Si O O O O Si O O O O Si Si O O Si Si O O Si O O O O O Si Si Si Si O O O Si O O O Si O O Hf O O Hf Hf Hf O O O Hf O O O O Hf O O O Hf O O Hf O O O O Hf O Hf O O Hf O O O O O O Hf Hf Hf O Hf Hf O O O Hf Hf O Hf O O O Hf O Hf O O O O O O O O Hf Hf O O Hf Be O O O Ge O O O Be Be O Be O Ge Be O O Be", "tags": "010001100100101110101101100111011110100001101111011100001100000110101010222211121121122122122121222111221222211122111111122211121211212121222211111111111111111111", "positions_angstrom": [[2.609, 7.785, 8.284], [5.306, 2.252, 12.301], [5.663, 5.964, 8.501], [4.306, 8.141, 6.336], [8.296, 1.01, 6.172], [4.076, 7.184, 13.149], [9.288, 8.544, 13.606], [8.242, 5.737, 7.496], [5.286, 4.387, 8.435], [8.756, 4.179, 11.448], [10.488, 8.053, 6.45], [6.395, 3.799, 7.425], [3.606, 1.685, 14.42], [2.153, 3.563, 5.716], [5.198, 3.652, 9.892], [8.482, 8.318, 12.179], [5.122, 1.48, 13.749], [8.825, 5.439, 6.009], [1.243, 8.091, 9.166], [3.838, 4.085, 7.773], [4.321, 8.515, 10.824], [1.884, 5.418, 12.472], [0.274, 1.742, 6.005], [7.191, 2.04, 10.42], [6.248, 6.913, 11.707], [6.728, 1.001, 6.502], [0.624, 3.317, 6.25], [4.65, 7.148, 11.595], [7.856, 7.072, 9.712], [8.794, 0.16, 10.199], [6.477, 1.127, 8.13], [7.281, 0.671, 9.632], [5.929, 2.401, 14.892], [3.742, 0.507, 10.271], [8.317, 9.112, 14.798], [6.797, 8.0, 7.52], [0.482, 3.428, 9.435], [1.538, 8.068, 5.932], [9.853, 0.628, 8.2], [2.889, 5.972, 6.26], [6.051, 10.086, 6.079], [2.15, 5.68, 10.887], [0.664, 1.818, 9.968], [4.785, 4.361, 5.356], [0.894, 9.614, 9.81], [1.659, 4.347, 10.1], [4.772, 9.83, 9.982], [10.33, 0.388, 9.675], [9.567, 6.902, 5.712], [9.526, 3.91, 10.022], [7.815, 7.098, 11.323], [0.808, 2.511, 15.981], [9.976, 4.324, 5.68], [4.895, 9.647, 8.4], [7.15, 6.618, 8.313], [6.222, 2.207, 5.519], [2.003, 0.585, 12.43], [1.317, 7.002, 10.372], [7.487, 4.775, 5.246], [0.604, 3.731, 7.804], [3.409, 4.463, 6.239], [5.507, 8.925, 7.082], [6.265, 3.812, 5.805], [6.102, 3.004, 11.079], [3.766, 5.988, 10.831], [0.049, 7.833, 8.101], [8.862, 5.853, 11.767], [2.859, 7.511, 6.7], [9.492, 3.496, 12.67], [9.984, 9.557, 6.101], [7.132, 4.17, 11.503], [9.77, 0.587, 6.593], [8.804, 3.718, 20.74], [1.811, 8.97, 20.746], [7.054, 10.383, 21.225], [3.554, 1.324, 22.754], [6.126, 9.666, 16.621], [4.938, 8.937, 15.209], [1.97, 0.612, 18.359], [5.306, 2.47, 22.328], [7.65, 5.272, 13.982], [0.19, 7.705, 16.246], [3.56, 9.015, 22.705], [2.281, 7.668, 16.707], [5.424, 10.4, 13.869], [1.807, 6.248, 20.937], [7.057, 6.574, 22.749], [10.439, 4.919, 19.071], [7.056, 5.133, 21.223], [1.807, 3.72, 20.742], [7.757, 3.701, 16.318], [5.309, 3.716, 20.741], [3.556, 10.382, 21.228], [6.945, 4.818, 19.024], [8.806, 8.967, 20.743], [3.921, 3.173, 15.827], [0.058, 6.574, 22.751], [5.305, 0.996, 20.939], [7.056, 1.325, 22.749], [6.177, 7.327, 15.376], [8.681, 0.569, 18.476], [1.438, 9.193, 17.745], [8.805, 2.471, 22.324], [3.558, 3.765, 22.699], [3.649, 4.786, 19.153], [1.808, 7.719, 22.329], [1.807, 0.997, 20.938], [0.056, 1.325, 22.752], [3.558, 6.572, 22.75], [4.136, 8.233, 17.101], [6.947, 10.386, 19.122], [3.652, 10.33, 19.066], [0.056, 10.384, 21.227], [3.557, 5.133, 21.223], [8.717, 4.26, 18.179], [8.426, 1.174, 13.773], [5.364, 9.178, 18.545], [1.621, 0.176, 14.243], [2.847, 2.505, 18.049], [4.097, 4.653, 14.372], [9.113, 9.238, 17.621], [5.307, 7.72, 22.325], [1.806, 2.47, 22.327], [0.056, 9.016, 22.702], [5.278, 3.767, 18.67], [7.914, 2.409, 18.4], [6.637, 7.715, 18.362], [8.806, 0.994, 20.937], [1.766, 4.267, 18.436], [5.305, 8.968, 20.74], [6.692, 5.356, 15.598], [5.399, 2.132, 17.354], [5.307, 6.245, 20.934], [0.097, 0.591, 19.1], [7.054, 9.016, 22.699], [5.082, 4.601, 16.772], [7.056, 3.767, 22.701], [0.282, 2.033, 14.521], [0.053, 3.767, 22.698], [0.056, 5.135, 21.224], [8.807, 7.72, 22.328], [8.807, 6.246, 20.937], [8.177, 6.071, 16.816], [7.68, 8.056, 16.773], [8.274, 0.218, 14.872], [1.936, 6.614, 14.873], [6.327, 10.099, 10.373], [2.89, 9.276, 15.035], [3.018, 5.843, 13.741], [1.461, 1.014, 16.358], [0.146, 9.419, 13.695], [10.464, 3.121, 17.231], [2.587, 0.681, 11.123], [0.014, 8.784, 17.293], [1.983, 3.642, 15.853], [9.445, 2.233, 13.591], [2.063, 5.959, 17.549], [6.95, 2.15, 16.452], [0.412, 6.967, 14.968], [8.12, 0.844, 16.376], [9.767, 6.963, 13.942], [8.899, 5.773, 13.4]]}, "structure_after_r2SCAN": {"cell_angstrom": [10.5, 10.5, 28.0], "elements": "O O O O O O Si O Si Si Si O O O O O Si Si Si O O O O O O Si Si Si O O O Si O O O O Si O O O O Si O O O O Si Si O O Si Si O O Si O O O O O Si Si Si Si O O O Si O O O Si O O Hf O O Hf Hf Hf O O O Hf O O O O Hf O O O Hf O O Hf O O O O Hf O Hf O O Hf O O O O O O Hf Hf Hf O Hf Hf O O O Hf Hf O Hf O O O Hf O Hf O O O O O O O O Hf Hf O O Hf Be O O O Ge O O O Be Be O Be O Ge Be O O Be", "tags": "010001100100101110101101100111011110100001101111011100001100000110101010222211121121122122122121222111221222211122111111122211121211212121222211111111111111111111", "positions_angstrom": [[2.609, 7.785, 8.284], [5.279, 2.542, 12.276], [5.663, 5.964, 8.501], [4.306, 8.141, 6.336], [8.296, 1.01, 6.172], [3.95, 7.431, 13.07], [9.14, 8.879, 13.514], [8.242, 5.737, 7.496], [5.286, 4.387, 8.435], [8.752, 4.46, 11.397], [10.488, 8.053, 6.45], [6.395, 3.799, 7.425], [3.514, 1.997, 14.321], [2.153, 3.563, 5.716], [5.15, 3.685, 9.874], [8.338, 8.58, 12.093], [5.05, 1.815, 13.724], [8.825, 5.439, 6.009], [1.238, 8.131, 9.161], [3.838, 4.085, 7.773], [4.176, 8.705, 10.795], [1.859, 5.508, 12.466], [0.274, 1.742, 6.005], [7.182, 2.139, 10.414], [6.148, 7.133, 11.598], [6.728, 1.001, 6.502], [0.624, 3.317, 6.25], [4.548, 7.334, 11.544], [7.836, 7.171, 9.67], [8.786, 0.253, 10.212], [6.477, 1.127, 8.13], [7.269, 0.75, 9.66], [5.78, 2.77, 14.873], [3.774, 0.712, 10.167], [8.153, 9.473, 14.679], [6.797, 8.0, 7.52], [0.488, 3.507, 9.441], [1.538, 8.068, 5.932], [9.853, 0.628, 8.2], [2.889, 5.972, 6.26], [6.051, 10.086, 6.079], [2.134, 5.756, 10.886], [0.626, 1.9, 9.948], [4.785, 4.361, 5.356], [0.883, 9.66, 9.78], [1.686, 4.409, 10.088], [4.742, 9.964, 9.953], [10.327, 0.444, 9.682], [9.567, 6.902, 5.712], [9.563, 4.074, 10.025], [7.724, 7.318, 11.27], [0.734, 2.984, 15.757], [9.976, 4.324, 5.68], [4.895, 9.647, 8.4], [7.15, 6.618, 8.313], [6.222, 2.207, 5.519], [1.961, 0.898, 12.305], [1.274, 7.056, 10.373], [7.487, 4.775, 5.246], [0.604, 3.731, 7.804], [3.409, 4.463, 6.239], [5.507, 8.925, 7.082], [6.265, 3.812, 5.805], [6.126, 3.157, 11.045], [3.732, 6.121, 10.794], [0.049, 7.833, 8.101], [8.824, 6.119, 11.706], [2.859, 7.511, 6.7], [9.393, 3.869, 12.712], [9.984, 9.557, 6.101], [7.137, 4.386, 11.312], [9.77, 0.587, 6.593], [8.544, 4.332, 20.599], [1.552, 9.583, 20.606], [6.795, 10.996, 21.084], [3.295, 1.937, 22.613], [5.927, 10.109, 16.5], [4.756, 9.335, 15.118], [1.745, 1.112, 18.188], [5.046, 3.084, 22.187], [7.445, 5.737, 13.825], [0.052, 8.203, 16.043], [3.3, 9.628, 22.564], [2.094, 8.155, 16.575], [5.351, 10.736, 13.795], [1.548, 6.861, 20.796], [6.798, 7.187, 22.608], [10.168, 5.468, 18.92], [6.796, 5.746, 21.083], [1.547, 4.333, 20.602], [7.565, 4.172, 16.158], [5.05, 4.33, 20.6], [3.296, 10.996, 21.088], [6.69, 5.278, 18.88], [8.546, 9.581, 20.602], [3.765, 3.491, 15.768], [-0.202, 7.187, 22.611], [5.045, 1.609, 20.799], [6.797, 1.938, 22.609], [5.948, 7.724, 15.291], [8.472, 0.96, 18.332], [1.222, 9.719, 17.574], [8.546, 3.084, 22.184], [3.298, 4.378, 22.558], [3.386, 5.373, 19.031], [1.549, 8.332, 22.188], [1.547, 1.61, 20.798], [-0.204, 1.938, 22.611], [3.298, 7.185, 22.609], [3.932, 8.705, 17.036], [6.688, 10.948, 18.983], [3.427, 10.911, 18.907], [-0.203, 10.998, 21.087], [3.297, 5.746, 21.083], [8.454, 4.807, 18.043], [8.185, 1.547, 13.63], [5.143, 9.699, 18.432], [1.469, 0.552, 14.104], [2.721, 3.124, 17.801], [4.158, 5.037, 14.327], [8.916, 9.632, 17.498], [5.048, 8.333, 22.184], [1.547, 3.084, 22.186], [-0.204, 9.629, 22.562], [4.967, 4.267, 18.555], [7.845, 2.86, 18.178], [6.429, 8.233, 18.308], [8.547, 1.608, 20.796], [1.511, 4.804, 18.349], [5.045, 9.581, 20.6], [6.4, 5.734, 15.395], [5.258, 2.576, 17.322], [5.048, 6.858, 20.794], [-0.119, 1.106, 18.936], [6.794, 9.629, 22.559], [4.855, 5.024, 16.68], [6.797, 4.38, 22.561], [0.078, 2.31, 14.421], [-0.206, 4.38, 22.558], [-0.204, 5.748, 21.084], [8.547, 8.333, 22.188], [8.548, 6.86, 20.797], [7.914, 6.497, 16.695], [7.444, 8.452, 16.686], [8.051, 0.587, 14.736], [1.831, 6.982, 14.762], [6.295, 10.188, 10.387], [2.699, 9.642, 14.914], [2.925, 6.096, 13.728], [1.458, 1.516, 16.183], [-0.023, 9.796, 13.533], [10.468, 3.67, 17.017], [2.667, 0.978, 11.062], [-0.183, 9.242, 17.115], [1.893, 4.04, 15.35], [9.258, 2.556, 13.536], [1.788, 6.433, 17.382], [6.83, 2.6, 16.439], [0.311, 7.344, 14.839], [7.94, 1.238, 16.241], [9.646, 7.299, 13.852], [8.796, 6.074, 13.342]]}, "run_times": ["melt and quench of 2 cells with the learned potential PET-MAD, 64 runs (162 atoms): 2,275 to 5,627 s each on 4 vCPUs (AMD EPYC, Intel Xeon).", "r²SCAN relaxation, 128 runs (162 atoms): 109 to 960 s each on 16 vCPUs (AMD EPYC, Intel Xeon).", "HSE06 single point, 4 runs (162 atoms): 334 to 816 s each on 16 vCPUs (AMD EPYC, Intel Xeon)."]}